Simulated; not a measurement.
{"formula": "ReNClF5", "space_group": "P2_1/m", "property": "relaxed structure and formation energy", "method": {"name": "r²SCAN+rVV10", "program": "dft", "known_error": "On crystals of molecules or chains in our tests, it missed measured formation enthalpies by 0.07 eV per atom and volumes by 3% on average; but in 131 F-rich crystals, r²SCAN+rVV10, mostly without a U, made every volume smaller than the measured one, by 6% on average. Its competing phases and elements may have used any of our builds. Put on one zero, their energies agreed within 0.13 meV per atom in nine of ten, but about one magnetic run in fifty ended in another state."}, "notes": ["A learned potential took the relaxation's first steps, and DFT finished it. No distortion of lower symmetry was looked for, except any that an order of spins or orbitals brings, so the crystal may be unstable against one.", "The values with spin–orbit coupling rest on a further run, with no atom moved. All the others leave it out.", "The hull is built from a list of measured and predicted phases of these elements, in the same method. Most of those were relaxed by a learned potential and then loosely by DFT, which in a few left the potential's cell as it was.", "In our tests the cohesive energies of 22 transition metals missed by 0.4 eV per atom on average, and a compound carries its elements' errors in proportion.", "The cohesive energy is relative to free atoms, and not to free molecules.", "A label such as F1 counts that element's sites, in the structure's order.", "The formation energy is relative to hcp Re, N₂ molecules, Cl₂ molecules and F₂ molecules.", "Our list of phases has no other structure of this formula, so none was compared.", "In a crystal of molecules, the gap in r²SCAN+rVV10 was typically 35 to 45% narrower than by G₀W₀ in our tests."], "structure": {"cell": {"a": 4.702, "b": 8.217, "c": 6.345, "beta": 92}, "sites": [["Re", "2e", 0.0199, 0.25, 0.3117], ["N", "2e", 0.2291, 0.25, 0.5408], ["Cl", "2e", 0.4116, 0.25, 0.7526], ["F", "2e", 0.7815, 0.25, 0.0614], ["F", "4f", 0.2336, 0.5935, 0.5954], ["F", "4f", 0.2187, 0.0892, 0.1765]], "relaxed_in": "r²SCAN+rVV10", "before_relaxation": {"source": "a calculated one from the Materials Project", "space_group": "P2_1/m", "cell": {"a": 5.122, "b": 8.645, "c": 6.483, "beta": 95.63}, "sites": [["Re", "2e", 0.0336, 0.25, 0.2989], ["N", "2e", 0.2365, 0.25, 0.5324], ["Cl", "2e", 0.4275, 0.25, 0.7367], ["F", "2e", 0.8133, 0.25, 0.0382], ["F", "4f", 0.2012, 0.5983, 0.6189], ["F", "4f", 0.2226, 0.0951, 0.1741]]}}, "values": {"formation_energy_eV_per_atom": -1.731, "energy_above_hull_meV_per_atom": 110, "cohesive_energy_eV_per_atom": 4.05, "band_gap_eV": 2.08, "gap_is_direct": false, "least_direct_gap_eV": 2.1, "density_g_per_cm3": 4.48, "volume_Å3_per_atom": 15.31, "magnetic_order": "none", "formation_energy_with_spin_orbit_eV_per_atom": -1.722, "band_gap_with_spin_orbit_eV": 2.05, "least_direct_gap_with_spin_orbit_eV": 2.05, "dimensions_of_bonding": 0, "is_polar": false, "nearest_neighbours_Å": {"N–Cl": 1.57, "Re–N": 1.73, "Re–F": 1.85}, "neighbours": {"Re": "1 N at 1.73 Å and 5 F (2 at 1.85, 2 at 1.86 and 1 at 1.91 Å) [ReNF₅ octahedron, uneven bonds, angles 84 to 96°]", "N": "1 Cl at 1.57 Å and 1 Re at 1.73 Å (Cl–N–Re 178°)", "Cl": "1 N at 1.57 Å", "F1": "1 Re at 1.91 Å", "F2": "1 Re at 1.86 Å", "F3": "1 Re at 1.85 Å"}, "lowest_mixture_of_other_formulas": [{"formula": "ReF6", "space_group": "Pnma", "share_of_atoms": 0.729, "formation_energy_eV_per_atom": -2.356, "structure_is_from": "the Materials Project"}, {"formula": "ReCl6", "space_group": "R-3", "share_of_atoms": 0.146, "formation_energy_eV_per_atom": -0.808, "structure_is_from": "the Materials Project"}, {"formula": "N2", "space_group": "P4_2/mnm", "share_of_atoms": 0.125, "formation_energy_eV_per_atom": -0.047, "structure_is_from": "the Materials Project"}], "energy_above_that_mixture_meV_per_atom": 110}, "notes_on_the_results": {"notes": ["The strongest bonds, judged by their lengths, form separate ReNClF₅ groups, and the shortest contact between those is Cl–F at 2.57 Å.", "No moments survive from a start with parallel spins.", "The band gap is indirect, from a point near k = (0.38, 0, −0.21) to the zone-boundary point k = (0.5, 0, −0.5). The least direct gap lies at a point near k = (0.41, 0, −0.23). Here k is in the reciprocal axes of the conventional cell."]}, "run_times": {"relaxation_and_ground_state": ["r²SCAN+rVV10 single point, 2 runs (16 atoms): 9 s (24 k-points) and 17 s (36 k-points, spin-polarised) on 4 vCPUs (AMD EPYC).", "r²SCAN+rVV10 relaxation, 2 runs (16 atoms): 11 s (144 k-points, 2 steps) and 15 s (36 k-points, 11 steps) on 16 vCPUs (AMD EPYC).", "r²SCAN+rVV10 single point with band energies, 2 runs (16 atoms, 40 k-points): 9 s (bands at 65 k-points) and 11 s (bands at 102 k-points) on 16 vCPUs (AMD EPYC).", "r²SCAN+rVV10 single point with band energies (16 atoms, 40 k-points, bands at 20 k-points): 12 s on 4 vCPUs (AMD EPYC).", "r²SCAN+rVV10+SOC single point with band energies (16 atoms, 24 k-points, bands at 14 k-points): 9 s on 16 vCPUs (AMD EPYC).", "Together these used 17 vCPU-minutes."]}}